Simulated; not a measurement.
{"formula": "La2RuSi", "space_group": "Amm2", "property": "band gap", "method": {"name": "HSE06, without phonons or spin–orbit coupling", "program": "dft", "known_error": "In our tests HSE06 closed several narrow gaps, of up to 0.3 eV, and an optical one of 0.75 eV. A zero can also be false where the real crystal has a lower symmetry."}, "values": {"band_gap_eV": 0.0}, "structure": {"cell": {"a": 3.874, "b": 4.431, "c": 11.743}, "sites": [["La", "2a", 0, 0, 0], ["La", "2b", 0.5, 0, 0.2723], ["Ru", "2a", 0, 0, 0.7171], ["Si", "2b", 0.5, 0, 0.5886]], "relaxed_in": "r²SCAN", "starting_structure": "a calculated one from the Alexandria database"}, "ground_state": {"method": "r²SCAN", "program": "dft", "energy_above_hull_meV_per_atom": 101, "band_gap_eV": 0.0, "magnetic_order": "none"}, "run_times": {"this_property": ["HSE06 single point with band energies (4 atoms, 189 k-points, bands at 13 k-points): 21 s on 16 vCPUs (AMD EPYC)."]}}